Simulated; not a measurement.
{"formula": "Ge", "space_group": "Fd-3m", "property": "band gap under pressure", "method": {"name": "r²SCAN, from cells of slightly less and more volume with the shape and atoms relaxed, at 0 K", "program": "dft", "known_error": "In our tests of r²SCAN on nine mostly stiff crystals without moments, the gap's dE/d ln V was on average 1.0 eV from the measured one and its dE/dP 7 meV per GPa, though a soft crystal's error per GPa can be many times that."}, "structure": {"origin_choice": 2, "cell": {"a": 15.249}, "sites": [["Ge", "8a", 0.125, 0.125, 0.125], ["Ge", "32e", 0.2169, 0.2169, 0.2169], ["Ge", "96g", 0.0674, 0.0674, 0.3704]], "relaxed_in": "r²SCAN", "starting_structure": "a calculated one from the Materials Project"}, "values": {"gap_slope_with_pressure_meV_per_GPa": 58.2, "gap_slope_with_log_volume_eV": -3.61, "least_direct_gap_slope_with_log_volume_eV": -3.61, "hydrostatic_bulk_modulus_GPa": 62.1}, "measured": ["Measured on Ge (diamond, Fd-3m): bulk modulus 77.2 GPa (298 K).", "Measured on Ge (diamond cubic, Fd-3m): bulk modulus 77 GPa.", "Measured on Ge (diamond, Fd-3m): pressure slope of the gap 50 meV/GPa (290 K)."], "ground_state": {"method": "r²SCAN", "program": "dft", "energy_above_hull_meV_per_atom": 45, "band_gap_eV": 1.06, "magnetic_order": "none"}, "notes_on_the_results": {"notes": ["With 2% less and more volume (steps of 0.02 in ln V), and the shape and atoms relaxed, the pressure changes by +1.30 and −1.18 GPa, which is a bulk modulus of 62.1 GPa.", "The r²SCAN gap changes by +71 meV when squeezed and by −73 meV when stretched, so dE/d ln V is −3.61 eV and dE/dP is 58.2 meV per GPa.", "The gap stays direct, so the least direct gap has nearly the same slope.", "The remaining notes are on the crystal's structure and ground state.", "Another structure of this formula, a measured one (COD 9011999) in space group Fd-3m too but with its atoms arranged differently, lies 44 meV per atom below the crystal.", "At its size, the gap in r²SCAN is typically 20 to 40% too narrow, by our tests, and can be under half the real one."]}, "run_times": {"this_property": ["r²SCAN relaxation in a fixed cell, 3 runs (34 atoms, 4×4×4 k-mesh): from 17 s (2 steps) to 28 s (3 steps) on 16 vCPUs (AMD EPYC), summing to 72 s.", "r²SCAN single point with band energies, 3 runs (34 atoms, bands at 16 k-points): from 11 s (16 k-points) to 14 s (3×3×3 k-mesh) on 16 vCPUs (AMD EPYC), summing to 38 s.", "Together these used 29 vCPU-minutes."]}}